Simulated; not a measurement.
{"formula": "BaSrFe2O6", "space_group": "P4/mmm", "property": "magnetocrystalline anisotropy and orbital moments", "method": {"name": "r²SCAN with spin–orbit coupling, by second variation with a local stand-in for r²SCAN's exchange–correlation kernel in the spins' response", "program": "dft", "known_error": "On 20 ferromagnetic metals in our tests, given their measured structures and orders, it had the measured easy direction for 15 and the anisotropy constant within a factor of two for 10, but another order can reverse its sign."}, "notes": ["The finest k-mesh has 3,456 points, with 76 empty bands and a smearing of 0.1 eV.", "An element's sites are numbered as they come in the structure.", "The remaining notes are on the crystal's structure and ground state.", "r²SCAN+U can choose the wrong magnetic order, or give one to a crystal that really has none."], "caution": "The crystal's structure or ground state is in some doubt; see the notes after the results.", "structure": {"cell": {"a": 3.906, "c": 7.809}, "sites": [["Ba", "1a", 0, 0, 0], ["Sr", "1b", 0, 0, 0.5], ["Fe", "2h", 0.5, 0.5, 0.2546], ["O", "1c", 0.5, 0.5, 0], ["O", "1d", 0.5, 0.5, 0.5], ["O", "4i", 0, 0.5, 0.2595]], "relaxed_in": "r²SCAN+U (U = 2.5 eV on Fe)", "starting_structure": "a calculated one from the Alexandria database"}, "values": {"anisotropy_constant_MJ_per_m3": null}, "ground_state": {"method": "r²SCAN+U", "program": "dft", "energy_above_hull_meV_per_atom": 26, "magnetic_order": "ferromagnetic"}, "notes_on_the_results": {"notes": ["None of the figures below is given as a value, since it is an oxide or a halide that comes out as a metal, which is often false and then spoils the anisotropy.", "Spin–orbit coupling is added to the collinear state by second variation. In r²SCAN the spin moments within atomic spheres are Fe 3.26, O1 0.15, O2 0.13, O3 0.14 μB. This calculation leaves out the U, so its moments and gap differ from the ground state's. The net spin moment gives μ₀M = 0.78 T.", "The easy axis comes out as c. Spins at right angles to it, along a, cost 0.0013 meV per magnetic atom more, so K = 0.0036 MJ/m³, to within about 0.0084 from the k-points and their smearing.", "Orbital moments within atomic spheres, in second variation, with the spins along c and then along a, and positive where parallel to the atom's spin: Fe 0.010 and 0.010; O1 −0.002 and 0.003; O2 0.000 and 0.004; O3 0.003 and 0.001 μB.", "The remaining notes are on the crystal's structure and ground state.", "The Fe ions lie on a symmetry axis and, by a rough count from the net moment, may have their d level partly filled, and no run started from a Jahn–Teller distortion that alternates from ion to ion. So r²SCAN+U could have missed a gap that needs such a distortion, or an order of the orbitals or charges.", "The crystal comes out as a metal with its U, which suits insulators: a U favours moments, and an order of charges or orbitals that would open a gap can be missed."]}, "run_times": {"this_property": ["r²SCAN single point with force-theorem magnetic anisotropy, 2 runs (10 atoms, 432 k-points, spin-polarised): 23 s and 56 s (3,456-point k-mesh for the non-self-consistent bands) on 16 vCPUs (AMD EPYC).", "pymatgen, Ewald sums of magnetic dipoles: 1 s on 4 vCPUs (Intel Xeon).", "Together these used 21 vCPU-minutes."]}}